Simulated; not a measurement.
{"title": "Infrared bands of the groups that end hydroxylated rutile SnO₂(110), with 4.7 terminal OH and 4.7 bridging OH per nm²", "sort": "a face's ending", "surface": "hydroxylated rutile SnO₂(110), with 4.7 terminal OH and 4.7 bridging OH per nm²", "series": [{"series": "faces that are ended with OH", "what_changes": "the surface", "here": "hydroxylated rutile SnO₂(110), with 4.7 terminal OH and 4.7 bridging OH per nm²"}], "method": {"structures": "The slab was cut from the bulk crystal, with 4 trilayers, of which the lowest 2 are held. Water was split on it, at places that were sought with the learned potential PET-MAD and ranked in r²SCAN+rVV10. Its back has the same ending, which is held too. Binding on this face changes with the number of layers. On the bare slab, split water is bound about 0.1 eV (6%) more weakly than with five or six. r²SCAN+rVV10 in our DFT code relaxed the slab. The periodic cell is 11.71 by 11.71 Å at 70°, with about 10 Å of vacuum along z. For this record each method relaxed all but the 90 held atoms again, in that same cell, by our quasi-Newton optimiser on VASP's forces, to 0.015 eV/Å unless a doubt says otherwise.", "dft": "Plane-wave PAW DFT in VASP 6.6.1, with a cutoff of 520 eV, the Γ point alone, Gaussian smearing of 0.01 eV, a dipole correction, and no spin unless a note says so. A value is r²SCAN+rVV10's unless it names another method.", "vibrations": "Each method's force constants are from central differences of its forces, at ±0.03 Å, or ±0.015 Å for an H on C, N, O, F or another H. Only the atoms whose positions are listed move: the top's ending groups, and usually the atoms that hold them. The others are held in place, and atoms that a translation of the slab relates share their constants.", "bands": "A band gathers nearby modes with one assignment, and gives their summed intensity and their mean wavenumber, weighted by the intensities of r²SCAN+rVV10's modes. Another method's modes, and those with every moving H replaced by D, are matched by overlap, and left out where that is poor. Modes under 300 cm⁻¹ aren't given, nor the slab's own, nor most that are dark because like groups move out of phase. A band's coupling is the kinetic energy that the held neighbours would have as free masses, as a share of its own. It's stated from 4%, where the band is less sure, and the band is left out from 8%, or from 30% for a ligand's own motion. Some that are given still lie among the slab's own phonons, and would mix with them.", "assignments": "Our code makes the assignments, by each bond's share of the potential energy and the bends' kinetic energies. Shares are rough for bends, and for bonds in a ring or a bridge, so a name with a share under half is unsure too. “On” lists a group's bonded neighbours, and a dash says nothing of a bond's order. Symmetric and antisymmetric compare a bridge's bonds to like atoms, and otherwise the like bonds of the atom that is named first. A group is called hydrogen-bonded if its H points towards a C, N, O or F within 2.2 Å, and weakly so within 2.6 Å. Those limits are 2.3 and 2.9 Å for a heavier chalcogen or halogen, and 1.8 and 2.05 Å for a hydride. A force constant is the Cartesian one between the bond's two atoms, along the bond, and not a valence one.", "intensities": "An intensity is the usual double-harmonic one, per mole of cells, for only the named directions of the field. The normal one is from the slope of the whole cell's dipole, so it includes the slab's screening, and is that for a field in the vacuum. The in-plane one sums both directions, from PBEsol's Born charges by perturbation theory, with no dipole correction. These are rough on so few k-points, and what their sum misses zero by is taken off the slab's own heavy atoms. ", "anharmonicity": "“With anharmonicity” is an estimate for stretches of H, which takes each bond as a Morse oscillator whose exponent is from DFT's forces at ±0.06 Å, with one exponent for all of a carbon's H. It's rough for hydrogen-bonded groups."}, "known_errors": ["Against 27 measured bands of groups on oxides and nitrides, mostly as powders or films, r²SCAN+rVV10's wavenumbers (with anharmonicity for stretches of H, and otherwise harmonic) are a median 1.5% off, or 27 cm⁻¹, with 11 too high. 25 are within 6%, and the worst is 9% off. Of 24 differences of 20 cm⁻¹ or more between like bands, 19 have the right sign, and their median error is 60%. 2 more measured bands couldn't be matched with a calculated one. 1 hadn't finished, and couldn't turn the verdict. That missed our marks, which were a median of 2.5%, nine in ten within 6%, four signs in five, and differences to 50%.", "Intensities weren't checked on surfaces. In 21 measured bands of 8 small gases, r²SCAN+rVV10's are a median 18% off, and lie between 0.7 and 1.6 times the measured ones, which are themselves unsure by 10 to 20%.", "On 10 structures, letting one more shell of atoms move moved the bands above 1200 cm⁻¹ by a median of under 0.1% (at most 0.9%), and moved or split the lower ones by a median 0.7% (at most 7.4%). The former's intensities of over 10 km/mol changed by a median of under 1% (at most 87%).", "On 10 structures, a cutoff of 800 eV with finer grids (or on a metal a finer k-mesh and semicore shells) moved the bands above 1200 cm⁻¹ by a median 0.4% (at most 0.9%), and moved or split the lower ones by a median 0.2% (at most 2.1%). The former's intensities of over 10 km/mol changed by a median 3% (at most 25%).", "Wavenumbers are unscaled, and are for this one structure at rest, with its periodic images moving in phase. Overtones, Fermi resonances, line widths, temperature, other conformers and sites, and coupling to groups that are held are all left out."], "on_this_surface": {"moving_atoms": "Sn₆H₁₂O₁₂", "modes_given": "39 of 90", "bands": [{"assignment": "O–H stretch of weakly hydrogen-bonded OH on Sn", "at": "O169 O170 O171 O172 O173 O174", "modes": 6, "harmonic_per_cm": {"r²SCAN+rVV10": 3699, "rev-vdW-DF2": 3565, "PBEsol": 3569}, "range_per_cm": [3699, 3708], "with_anharmonicity_per_cm": 3509, "harmonic_with_D_per_cm": 2693, "normal_intensity_km_per_mol": {"r²SCAN+rVV10": 63, "rev-vdW-DF2": 59, "PBEsol": 60}, "in_plane_intensity_km_per_mol": {"PBEsol": 790}, "bond_Å": {"r²SCAN+rVV10": 0.969, "rev-vdW-DF2": 0.98, "PBEsol": 0.981}, "force_constant_eV_per_Å2": 47.1, "hydrogen_bond": "2.43 Å from H to O"}, {"assignment": "O–H stretch of hydrogen-bonded OH on two Sn", "at": "O157 O158 O159 O160 O161 O162", "modes": 6, "harmonic_per_cm": {"r²SCAN+rVV10": 2949, "rev-vdW-DF2": 2725, "PBEsol": 2478}, "range_per_cm": [2919, 2954], "with_anharmonicity_per_cm": 2617, "harmonic_with_D_per_cm": 2154, "normal_intensity_km_per_mol": {"r²SCAN+rVV10": 250, "rev-vdW-DF2": 250, "PBEsol": 310}, "in_plane_intensity_km_per_mol": {"PBEsol": 16000}, "bond_Å": {"r²SCAN+rVV10": 1.008, "rev-vdW-DF2": 1.027, "PBEsol": 1.045}, "force_constant_eV_per_Å2": 31.0, "hydrogen_bond": "1.71 Å from H to O"}, {"assignment": "bend of OH on two Sn", "at": "O157 O158 O159 O160 O161 O162", "modes": 6, "harmonic_per_cm": {"r²SCAN+rVV10": 1186, "rev-vdW-DF2": 1186, "PBEsol": 1252}, "range_per_cm": [1186, 1239], "harmonic_with_D_per_cm": 860, "normal_intensity_km_per_mol": {"r²SCAN+rVV10": 6.4, "rev-vdW-DF2": 6.8, "PBEsol": 6.1}, "in_plane_intensity_km_per_mol": {"PBEsol": 510}}, {"assignment": "bend of OH on two Sn", "at": "O157 O158 O159 O160 O161 O162", "modes": 6, "harmonic_per_cm": {"r²SCAN+rVV10": 1037, "rev-vdW-DF2": 1049, "PBEsol": 1112}, "range_per_cm": [1005, 1037], "harmonic_with_D_per_cm": 758, "normal_intensity_km_per_mol": {"r²SCAN+rVV10": 170, "rev-vdW-DF2": 100, "PBEsol": 73}, "in_plane_intensity_km_per_mol": {"PBEsol": 1100}}, {"assignment": "bend of OH on Sn", "at": "O169 O170 O171 O172 O173 O174", "modes": 6, "harmonic_per_cm": {"r²SCAN+rVV10": 938, "rev-vdW-DF2": 922, "PBEsol": 921}, "range_per_cm": [922, 938], "harmonic_with_D_per_cm": 691, "normal_intensity_km_per_mol": {"r²SCAN+rVV10": 120, "rev-vdW-DF2": 140, "PBEsol": 160}, "in_plane_intensity_km_per_mol": {"PBEsol": 530}}, {"assignment": "torsion of OH on Sn", "at": "O169 O170 O171 O172 O173 O174", "modes": 3, "harmonic_per_cm": {"r²SCAN+rVV10": 575, "rev-vdW-DF2": 581, "PBEsol": 610}, "range_per_cm": [561, 575], "harmonic_with_D_per_cm": 427, "normal_intensity_km_per_mol": {"r²SCAN+rVV10": 24, "rev-vdW-DF2": 41, "PBEsol": 57}, "in_plane_intensity_km_per_mol": {"PBEsol": 500}}, {"assignment": "Sn–O stretch of OH on Sn", "at": "O169 O170 O171 O172 O173 O174", "mixed_with": "torsion of OH on Sn (9%)", "modes": 6, "harmonic_per_cm": {"r²SCAN+rVV10": 544, "rev-vdW-DF2": 507, "PBEsol": 505}, "range_per_cm": [526, 544], "harmonic_with_D_per_cm": 531, "normal_intensity_km_per_mol": {"r²SCAN+rVV10": 150, "rev-vdW-DF2": 110, "PBEsol": 90}, "in_plane_intensity_km_per_mol": {"PBEsol": 40}, "bond_Å": {"r²SCAN+rVV10": 2.032, "rev-vdW-DF2": 2.058, "PBEsol": 2.054}, "force_constant_eV_per_Å2": 12.3}], "strongest_left_out_for_their_coupling": ["antisymmetric Sn–O stretch of OH on two Sn", "symmetric Sn–O stretch of OH on two Sn"], "agreement": "rev-vdW-DF2's wavenumbers lie a mean 2.5% below r²SCAN+rVV10's, and it agrees on the order of 3 of 3 pairs of bands 20 to 200 cm⁻¹ apart. PBEsol's wavenumbers lie a mean 1.4% below r²SCAN+rVV10's, and it agrees on the order of 3 of 3 pairs of bands 20 to 200 cm⁻¹ apart.", "positions_Å": "Sn139 7.12 0.98 17.28; Sn140 4.50 -0.85 17.28; Sn141 9.74 2.81 17.28; Sn142 -0.74 -4.52 17.28; Sn143 -3.36 -6.35 17.28; Sn144 1.88 -2.69 17.28; O157 5.31 3.58 18.57; O158 7.93 5.41 18.57; O159 -5.18 -3.76 18.57; O160 2.69 1.74 18.57; O161 0.07 -0.09 18.57; O162 -2.55 -1.92 18.57; H163 5.84 2.82 18.98; H164 8.46 4.66 18.98; H165 -4.64 -4.51 18.98; H166 -2.02 -2.67 18.98; H167 0.60 -0.84 18.98; H168 3.22 0.99 18.98; O169 6.85 1.47 19.23; O170 9.48 3.30 19.23; O171 4.23 -0.36 19.23; O172 -1.01 -4.03 19.23; O173 -3.63 -5.86 19.23; O174 1.61 -2.20 19.23; H175 1.08 -2.88 19.67; H176 6.32 0.79 19.67; H177 -4.16 -6.54 19.67; H178 8.95 2.62 19.67; H179 -1.54 -4.71 19.67; H180 3.70 -1.04 19.67"}, "run_times": ["r²SCAN+rVV10 relaxation in VASP, after a rough warm-up in PBEsol, 2 runs (180 atoms): 2,453 to 10,738 s each on 32 vCPUs (AMD EPYC).", "r²SCAN+rVV10 force constants and dipole derivatives by finite differences in VASP, after a rough warm-up in PBEsol, 3 runs (180 atoms): 3,128 to 5,522 s each on 32 vCPUs (AMD EPYC).", "rev-vdW-DF2 relaxation in VASP, after a rough warm-up in PBEsol, 2 runs (180 atoms): 928 to 8,974 s each on 32 vCPUs (AMD EPYC).", "rev-vdW-DF2 force constants and dipole derivatives by finite differences in VASP, after a rough warm-up in PBEsol, 2 runs (180 atoms): 2,615 to 3,736 s each on 32 vCPUs (AMD EPYC).", "PBEsol relaxation in VASP, after a rough warm-up in PBEsol, 2 runs (180 atoms): 437 to 5,567 s each on 32 vCPUs (AMD EPYC).", "PBEsol force constants and dipole derivatives by finite differences in VASP, after a rough warm-up in PBEsol, 2 runs (180 atoms): 1,529 to 1,668 s each on 32 vCPUs (AMD EPYC).", "PBEsol Born charges by perturbation theory in VASP, after a rough warm-up in PBEsol (180 atoms): 6,436 s on 32 vCPUs (Intel Xeon)."]}